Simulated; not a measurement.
{"property": "core-level binding energies and their shifts (XPS)", "surface": "fluorinated monoclinic HfO₂(-111), with 18.3 F per nm²", "species": "MeOH (methanol), adsorbed whole. Its O is bonded to 1 Hf of the surface. It donates 1 hydrogen bond. Within the slab 1 Hf–F bond opened.", "structure_from": "r²SCAN+rVV10 in our DFT code relaxed it, after a search with a learned potential. It's the lowest structure found in which the adsorbate stays whole, and its reactions, which may lead lower, weren't searched for. In that functional it lies at -1.34 eV from the clean slab and the free adsorbate.", "series": ["Core levels after adsorption of water and the alcohols, ROH, on fluorinated monoclinic HfO₂(-111), with 18.3 F per nm², changing the group R", "Core levels after adsorption of MeOH on fluorinated crystalline oxides, changing the oxide", "Core levels after adsorption of MeOH on monoclinic HfO₂(-111), changing how the surface is ended"], "slab": "The slab was cut from the bulk crystal, with 3 trilayers, of which the lowest is held. Some of the top layer's O were each exchanged for two F, at places that were sought with the learned potential PET-MAD and ranked in r²SCAN+rVV10. That layer is an oxyfluoride, with about a quarter of the F below the surface. Its back has the same ending, which is held too. Here its cell has 48 F, 36 Hf, 49 O, C and 4 H in all, on 1.31 nm², which makes 0.76 of the added species per nm². The clean face is metastable, as a rearranged form of a slab of 132 atoms lies about 2.0 eV lower in r²SCAN+rVV10.", "definition": "A binding energy is the energy that takes one electron out of that atom's core shell, with the other electrons relaxed and the nuclei held, as in the main line of an X-ray photoelectron spectrum (XPS). It counts from the clean face's vacuum level, with the substrate's own lines held where they are on the clean face, as spectra are aligned in practice. A measured spectrum counts from the sample's Fermi level, and so lies several eV lower, so it's the distances between the lines here, the substrate's included, that compare with one. A shift is this line less the other, so that a positive one is a higher binding energy. Its initial-state part is the change in the depth of the shell's Kohn–Sham level without a hole, and its final-state part is the rest, which is negative where the hole is better screened. Satellites, multiplets and vibrations are left out.", "method": "Plane-wave PAW DFT in VASP 6.6.1, in r²SCAN, HSE06 and PBEsol, all on that one structure, with a cutoff of 450 eV, real-space projectors, Gaussian smearing of 0.05 eV, the Γ point, and the Coulomb kernel cut off across the vacuum. The PAW files are F, Hf_sv_GW, O, C and H. Each energy is the difference of two self-consistent total energies, with and without the hole (ΔSCF). The hole is spherical and has no spin, and the rest of the core is frozen. The runs have no spin. The electron leaves the slab. Our own classical correction turns the thin slab, with a hole in every cell, into a thick solid with one hole. It treats the hole as a charge in a layered dielectric (after Komsa and Pasquarello, Phys. Rev. Lett. 110, 095505, 2013), whose permittivity is the slab's own answer to a field in r²SCAN. With a hole the bands' fillings are held, with few or no empty bands, so VASP's warnings of too few bands and of their order are expected. The energy is minimised until a step gains under 3 meV, or for at most 16 steps (twice, if those still gain over 30), in PBEsol from the ground state's orbitals, and then in each other functional from the last one's. That aims at the state which grows out of the ground state, though where the hole pulls an empty level down, electrons can drift into it. Charges are Bader's, from critic2, and count the hole's own. They're only a rough guide to a shift, since a hole makes its atom's basin swell, and the border between two atoms of one element moves easily. So a species' gain of Bader electrons overstates what the hole draws from the slab, most of all where its atom is bonded to the surface. A bond here is a distance within about 0.4 Å of the sum of two covalent radii.", "scale": "The calculation gives only differences, so each functional is made to match one measured line of each element, which no shift depends on: O 1s at 539.9 eV in H2O gas (as given by Ozaki et al., 2016); C 1s at 290.84 eV in CH4 gas (as given by Wang and Chong, 2025); Hf 4f7/2 at 14.2 eV from the Fermi level in hafnium (as given by the X-Ray Data Booklet), with HSE06 made to match r²SCAN on HfCl4 gas instead; F 1s at 694.31 eV in HF gas (as given by Beach, 1985). ", "known_errors": "Our lab check was on OH, water and small molecules on oxides, half of them on TiO₂. r²SCAN missed 14 measured shifts between two lines of one element in one sample by 0.30 eV on average, or 11% of their mean size (HSE06 by 0.31 eV and PBEsol by 0.29 eV), and by 1.1 at most, and had the right sign in 14 of the 14 of 0.2 eV or more. It missed 4 distances between lines of unlike elements by 0.34 eV on average, or 0.16% (HSE06 by 0.26 eV and PBEsol by 0.53 eV), and by 0.5 at most. That met our own marks. It had no case like this one, with such a species on this sort of substrate, so these values' errors may be larger. A transition metal's own line in a compound is less sure: r²SCAN missed 6 measured shifts of Ti, Cr, Fe and Co between gases by 0.45 eV on average, or 18% (HSE06 by 0.30 eV). The scale of Hf is set in a metallic crystal, and carries over to other materials less well. On such scales r²SCAN's binding energies of gases were off from measurements by -0.1 to +0.1 eV for Sn, -1.2 to -0.3 eV for Ti, -1.1 to -0.3 eV for Cr, +0.3 to +0.4 eV for Fe and +0.2 to +0.9 eV for Co (at most 0.3%), and no other element was tested. A distance between such a line and another element's has that error too, and shifts between like compounds should be surer. On the molecules by which we chose the PAW files, r²SCAN's shifts differed on average from those of all-electron PySCF, whose whole core relaxes, by 0.03 eV for O (2%; 8 molecules; 0.05 eV in the final-state part alone), 0.05 eV for C (1%; 10 molecules; 0.03 eV in the final-state part alone), 0.04 eV for Hf (2%; 3 molecules; 0.25 eV in the final-state part alone) and 0.03 eV for F (3%; 8 molecules; 0.01 eV in the final-state part alone). In tests on a few insulators and semiconductors, a line moved by 0.03 eV on average and 0.16 at most with the holes twice as far apart, at the same coverage (21 holes, in PBEsol); by 0.03 eV on average and 0.10 at most with a thicker slab (9 holes, in PBEsol); by 0.01 eV on average and 0.08 at most with a finer k-mesh (15 holes, in PBEsol); by 0.03 eV on average and 0.13 at most with a cutoff of 600 eV and exact projectors (9 holes, in r²SCAN). Between our thin slabs of one compound, the distance of the substrate's own lines from each other varies by up to about 0.4 eV (0.7 in SrTiO₃). No shift of a surface species from a free molecule was checked against measurements, and such a one also has the error of the face's vacuum level. The lines are for this coverage, and include the field of the species in the other cells. In three PBEsol tests outside metals, a quarter of the coverage moved a line by 0.14 to 0.37 eV, or 14 to 27% of the species' change to the vacuum level. A line also depends on its structure: bonds 0.02 Å shorter moved one molecule's Hf 4f by 0.22 eV.", "substrate": {"about": "Its own lines are of a hole on one atom near the clean slab's middle, which is only 5 Å under its outermost atoms, moved by their initial-state shifts to the mean of that element's atoms there.", "binding_energy_eV": {"Hf 4f7/2": {"r²SCAN": 23.8, "HSE06": 23.9, "PBEsol": 23.3}, "O 1s": {"r²SCAN": 537.84, "HSE06": 537.95, "PBEsol": 537.83}}, "standard_deviation_of_those_atoms'_levels_in_r²SCAN_eV": {"Hf": 0.08, "O": 0.21}, "electronic_permittivity_in_the_slab's_middle_in_r²SCAN": 4.4, "change_of_the_vacuum_level_from_the_clean_face's_in_r²SCAN_eV": -0.52}, "lines": [{"line": "O 1s", "atom": "O1", "which_is": "O in MeOH, bonded to H and C, and to Hf of the surface", "atoms_like_it_with_itself": 1, "bond_lengths_ang": {"H": [0.98], "C": [1.45], "surface Hf": [2.24]}, "hydrogen_bonds": ["donated to F, 1.60 Å from the H"], "height_over_the_clean_face's_outermost_heavy_atom_ang": 0.0, "binding_energy_eV": {"r²SCAN": 540.07, "HSE06": 540.12, "PBEsol": 540.03}, "shifts": [{"from": "the substrate's own line", "eV": {"r²SCAN": 2.23, "HSE06": 2.17, "PBEsol": 2.2}, "initial-state_part_in_r²SCAN_eV": 0.74, "final-state_part_in_r²SCAN_eV": 1.49}, {"from": "free MeOH's O bonded to H and C", "eV": {"r²SCAN": 0.97, "HSE06": 1.02, "PBEsol": 0.85}, "initial-state_part_in_r²SCAN_eV": 2.95, "final-state_part_in_r²SCAN_eV": -1.98}], "in_r²SCAN": {"bader_charge_without_and_with_the_hole_e": [-1.25, -0.76], "species'_gain_of_bader_electrons_with_the_hole": 0.18, "correction_for_the_hole's_images_already_included_eV": 2.59}}, {"line": "C 1s", "atom": "C2", "which_is": "C in MeOH, bonded to 3 H and O", "atoms_like_it_with_itself": 1, "bond_lengths_ang": {"H": [1.08, 1.09, 1.09], "O": [1.45]}, "height_over_the_clean_face's_outermost_heavy_atom_ang": 1.2, "binding_energy_eV": {"r²SCAN": 292.98, "HSE06": 293.05, "PBEsol": 292.85}, "shifts": [{"from": "free MeOH's C bonded to 3 H and O", "eV": {"r²SCAN": 0.47, "HSE06": 0.52, "PBEsol": 0.37}, "initial-state_part_in_r²SCAN_eV": 1.74, "final-state_part_in_r²SCAN_eV": -1.27}], "in_r²SCAN": {"bader_charge_without_and_with_the_hole_e": [0.36, -0.6], "species'_gain_of_bader_electrons_with_the_hole": 0.13, "correction_for_the_hole's_images_already_included_eV": 2.77}}, {"line": "Hf 4f7/2", "atom": "Hf3", "which_is": "surface Hf bonded to 3 O and 4 F, and to O of the species", "atoms_like_it_with_itself": 1, "bond_lengths_ang": {"O": [1.96, 2.08, 2.29], "F": [2.04, 2.06, 2.12, 2.41], "species O": [2.24]}, "height_over_the_clean_face's_outermost_heavy_atom_ang": -2.1, "binding_energy_eV": {"r²SCAN": 24.82, "HSE06": 24.96, "PBEsol": 24.26}, "shifts": [{"from": "the substrate's own line", "eV": {"r²SCAN": 1.02, "HSE06": 1.06, "PBEsol": 0.96}, "initial-state_part_in_r²SCAN_eV": 0.76, "final-state_part_in_r²SCAN_eV": 0.26}], "in_r²SCAN": {"bader_charge_without_and_with_the_hole_e": [2.73, 2.9], "correction_for_the_hole's_images_already_included_eV": 2.29}}, {"line": "F 1s", "atom": "F4", "which_is": "surface F bonded to Hf", "atoms_like_it_with_itself": 1, "bond_lengths_ang": {"Hf": [1.91]}, "height_over_the_clean_face's_outermost_heavy_atom_ang": -0.5, "binding_energy_eV": {"r²SCAN": 691.16, "HSE06": 691.16, "PBEsol": 691.08}, "in_r²SCAN": {"bader_charge_without_and_with_the_hole_e": [-0.68, 0.05], "correction_for_the_hole's_images_already_included_eV": 2.4}}, {"line": "Hf 4f7/2", "atom": "Hf5", "which_is": "surface Hf bonded to 4 F and 4 O", "atoms_like_it_with_itself": 1, "bond_lengths_ang": {"F": [1.94, 2.08, 2.18, 2.22], "O": [2.08, 2.14, 2.21, 2.35]}, "height_over_the_clean_face's_outermost_heavy_atom_ang": -2.3, "binding_energy_eV": {"r²SCAN": 24.88, "HSE06": 25.0, "PBEsol": 24.33}, "shifts": [{"from": "the substrate's own line", "eV": {"r²SCAN": 1.08, "HSE06": 1.1, "PBEsol": 1.03}, "initial-state_part_in_r²SCAN_eV": 0.77, "final-state_part_in_r²SCAN_eV": 0.31}], "in_r²SCAN": {"bader_charge_without_and_with_the_hole_e": [2.74, 2.93], "correction_for_the_hole's_images_already_included_eV": 2.26}}], "agreement_of_the_functionals": {"shifts_whose_sign_they_agree_on": 5, "shifts_whose_sign_they_disagree_on": 0, "their_mean_span": "0.11 eV, or 10% of the shifts' mean size"}, "clean_face's_top_atoms'_binding_energies_in_r²SCAN_eV": ["F bonded to Hf, 0.0 Å deep: 690.96", "Hf bonded to 5 F and 3 O, 1.8 Å deep: 24.59", "O bonded to 3 Hf, 1.9 Å deep: 538.40", "F bonded to 2 Hf, 0.9 Å deep: 692.22", "F bonded to 3 Hf, 1.4 Å deep: 693.89", "Hf bonded to 5 F and 4 O, 2.1 Å deep: 25.17", "Hf bonded to 3 O and 4 F, 2.2 Å deep: 24.73", "Hf bonded to 3 F and 4 O, 2.7 Å deep: 24.60"], "structure": {"about": "In Å, with z along the outward normal. The atoms with lines are numbered, and the rest of the species and the slab's nearest atoms follow.", "cell_ang": [[11.87, 0.0, 0.0], [-4.945, 11.033, 0.0], [0.0, 0.0, 23.0]], "atoms": ["O1 0.00 0.00 0.00", "C2 0.06 -0.87 1.16", "Hf3 0.69 -0.35 -2.11", "F4 -4.12 3.19 -0.51", "Hf5 -1.78 1.98 -2.29", "H -0.04 -0.25 2.05", "H -0.73 -1.61 1.11", "H 1.03 -1.36 1.15", "H -0.84 0.50 0.03", "F -2.18 1.12 -0.60", "Hf -5.04 3.35 -2.18", "O 0.24 1.56 -2.06", "F 2.20 -0.89 -0.84", "F -0.48 -1.96 -1.59", "O 0.61 -0.79 -4.13", "F -1.04 3.39 -0.96", "F 2.61 0.12 -2.89", "O -1.43 -0.03 -2.91", "F -3.00 3.75 -2.69", "O -2.17 1.94 -4.47", "F -3.91 1.38 -2.39", "O -0.55 3.75 -3.25", "F 1.76 -2.46 -2.52", "F -4.33 7.46 -0.01", "F -6.23 1.84 -1.47", "O -5.46 5.26 -1.89", "F -2.78 5.93 -1.16", "F -4.88 0.19 0.01", "Hf 1.06 3.39 -1.80", "F -1.88 -3.83 -0.98", "Hf 3.78 -1.73 -2.11", "F 2.76 2.16 -1.17", "Hf -1.04 0.14 -5.09"]}, "run_times": ["the ground state of a slab in VASP, in PBEsol and then r²SCAN and then HSE06, with its answer to a field (138 atoms): 4,187 s on 16 vCPUs (AMD EPYC).", "a core hole of a slab in VASP, in PBEsol and then r²SCAN and then HSE06, 5 runs (138 atoms): 2,169 to 2,666 s each on 16 vCPUs (AMD EPYC, Intel Xeon)."]}